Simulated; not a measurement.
{"formula": "SrSn2Sb", "space_group": "P4/mmm", "property": "optical response and colour of a metal", "method": {"name": "r²SCAN+rVV10", "program": "dft", "known_error": "In our tests on 21 metals, its reflectance near 633 nm missed the measured one by 4 percentage points in the median, but by 19 to 28 in copper, TiN and AuAl₂, and in an earlier test by 38 in VN."}, "notes": ["The spectrum is that of independent particles, without local fields or spin–orbit coupling. The free electrons' damping isn't calculated, but taken as 0.1 eV. The transitions between bands are smeared by 0.1 eV, and their lifetimes, which would smooth peaks and dips, are left out.", "A reflectance is a flat surface's at normal incidence, and the colour is that of its mirror reflection in daylight. They and ε are means over polarisations. The film is free-standing and has that mean ε, and the sunlight is AM1.5G. The sphere is far smaller than the wavelength, and a value for a range is a mean over photon energy.", "The lowest plasmon is taken as the first energy at which ε₁ rises through zero with an ε₂ under 2, or under 5 if that zero is sharp. The strongest peak of energy loss can lie far higher. Over 8 eV ε₁ often grazes zero, so the plasmon can be many eV wide, and another zero could have counted. Its energy hasn't been tested against measurement."], "values": {"unscreened_plasma_energy_of_free_electrons_eV": 6.91, "least_unscreened_plasma_energy_over_polarisations_eV": 6.05, "polarisation_of_plasmon_and_onset": "along c", "lowest_plasmon_eV": 13.36, "interband_onset_eV": null, "reflectance_percent": {"450 nm": 77, "550 nm": 78, "633 nm": 80, "650 nm": 80}, "permittivity_at_633_nm": {"ε1": -25, "ε2": 19}, "interband_ε2": {"0.5 eV": 75, "0.75 eV": 66, "1 eV": 57, "1.25 eV": 41, "1.5 eV": 33, "2 eV": 17, "3 eV": 7.0, "5 eV": 5.1}, "plasmonic_quality_−ε1/ε2_at_633_nm": 1.3, "colour_CIELAB": {"L*": 91, "a*": 0, "b*": 2, "C*": 2}, "sunlight_absorbed_by_an_opaque_piece_percent": 21, "daylight_through_a_10_nm_film_percent": 21, "width_of_hyperbolic_range_eV": 0.0, "absorption_of_a_small_sphere_in_water_um2_per_um3": {"400 to 700 nm": 12, "700 to 1350 nm": 2.2}, "mean_interband_ε2_from_800_to_2500_nm": 54}, "structure": {"cell": {"a": 4.723, "c": 5.079}, "sites": [["Sr", "1a", 0, 0, 0], ["Sn", "2e", 0, 0.5, 0.5], ["Sb", "1c", 0.5, 0.5, 0]], "relaxed_in": "r²SCAN+rVV10", "starting_structure": "a calculated one from the Alexandria database"}, "ground_state": {"method": "r²SCAN+rVV10", "program": "dft", "energy_above_hull_meV_per_atom": 134, "magnetic_order": "none"}, "notes_on_the_results": {"notes": ["The free electrons' plasma energy is 6.91 eV (6.0 across c and 8.4 along c). The plasmon is given for light polarised along c, where the crystal conducts best. With the transitions between bands, the lowest plasmon lies at 13.36 eV, where that polarisation's ε₁ rises through zero and ε₂, with the free electrons' part, is 0.27.", "For light polarised along c, the ε₂ of the transitions between bands is already over 1 at 0.3 eV, the lowest energy that is looked at, so no onset is given. A clear window, in which it stays under 1 just above the plasmon, is looked for only where the plasmon lies under 5 eV.", "At 633 nm, depending on the polarisation, it reflects 79% across c and 82% along c, a contrast of 2 points by the unrounded values.", "The absorption of a small sphere of it in water has no strong, clear peak between 0.5 and 5 eV, but rises to 103 μm² per μm³ by 5 eV. The sphere's plasmon needs ε₁ near −3.5 and a small ε₂."]}, "run_times": {"this_property": ["r²SCAN+rVV10 single point with independent-particle optics (4 atoms, 588 k-points, 294-point k-mesh for the optics, 66 bands, k·p interpolation between the k-points): 35 s on 4 vCPUs (AMD EPYC)."]}}